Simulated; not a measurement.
{"formula": "Sr3MoO6", "space_group": "C2/m", "property": "thermal expansion", "method": {"name": "harmonic phonons by finite displacements in r²SCAN", "program": "Our DFT code for the forces and phonopy 4.13 for the interpolation, with our own scripts for the force constants and sums", "known_error": "In our tests of r²SCAN, 11 of 136 crystals with a measured structure had an imaginary mode, and in 7 crystals whose lowest mode was at 20i to 73i cm⁻¹, VASP's lay within 9 cm⁻¹ of it."}, "notes": ["Wavevectors q are in the reciprocal axes of the conventional cell.", "The remaining notes are on the crystal's structure and ground state.", "The gap in r²SCAN is typically 20 to 30% too narrow, by our tests."], "caution": "Some of these results are doubtful; see the notes after them.", "values": {"mean_linear_expansion_at_300_K_1e-6_per_K": null}, "structure": {"cell": {"a": 10.072, "b": 5.887, "c": 5.981, "beta": 123.44}, "sites": [["Sr", "2a", 0, 0, 0], ["Sr", "4i", 0.2442, 0, 0.7227], ["Mo", "2d", 0, 0.5, 0.5], ["O", "4i", 0.2882, 0, 0.1796], ["O", "8j", 0.064, 0.271, 0.3481]], "relaxed_in": "r²SCAN", "starting_structure": "a calculated one from the Alexandria database"}, "ground_state": {"method": "r²SCAN", "program": "our DFT code", "energy_above_hull_meV_per_atom": 32, "magnetic_order": "none"}, "notes_on_the_results": {"notes": ["No expansion was calculated, since the quasi-harmonic approximation needs every phonon to be real.", "There are imaginary modes at 4 of the 6 wavevectors that were calculated. The lowest calculated mode is 82i cm⁻¹ at the zone-boundary point q = (1, 0, 0). It has 54% of its kinetic energy on Sr and 46% on O, and moves the atoms mostly along b. O moves furthest. So the crystal would distort at 0 K, unless zero-point motion prevents it. Heat can make such a structure stable, which harmonic phonons can't show.", "The remaining notes are on the crystal's structure and ground state.", "The crystal lies 32 meV per atom above another structure of this formula, one built by analogy with a form of Sr₃WO₆, in space group P1."]}, "run_times": {"this_property": ["Our DFT code, r²SCAN single point, 23 runs (10 atoms, 128 k-points): 15 to 26 s each on 4 vCPUs (AMD EPYC), summing to 7.8 min.", "Our DFT code, r²SCAN single point, 64 runs (20 atoms, 64 k-points): 11 to 20 s each on 16 vCPUs (AMD EPYC), summing to 15 min.", "Our DFT code, r²SCAN DFPT permittivity and Born charges with their ground state (10 atoms, 5×5×5 k-mesh, further k-points of its own for the field's response): 14 s on 16 vCPUs (AMD EPYC).", "phonopy, phonon spectrum and thermal properties from given force constants (10 atoms): 3 s on 4 vCPUs (Intel Xeon).", "phonopy, phonon density of states from given force constants (10 atoms): 2 s on 4 vCPUs (Intel Xeon).", "Together these used 4.5 vCPU-hours."]}}